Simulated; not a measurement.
{"formula": "Nb2CuSn", "space_group": "P4/mmm", "property": "plasma frequency and Fermi velocity", "method": {"name": "r²SCAN", "program": "The DFT code and BoltzTraP2 26.3.1", "known_error": "In our tests on 28 metals, its plasma frequencies missed the measured ones by 13% in the median and were mostly too high, most of all in the magnets Fe and FeSn, at 1.7 and 2.6 times the measured."}, "notes": ["BoltzTraP2 interpolated the bands from 675 irreducible k-points. The sums over the Fermi surface are at 300 K, without spin–orbit coupling. The plasma frequency is Drude's, unscreened. All electrons are taken to have one mean free path λ, which isn't calculated. Correlations that make electrons heavier are left out."], "structure": {"cell": {"a": 3.954, "c": 4.387}, "sites": [["Nb", "2e", 0, 0.5, 0.5], ["Cu", "1a", 0, 0, 0], ["Sn", "1c", 0.5, 0.5, 0]], "relaxed_in": "r²SCAN", "starting_structure": "a calculated one from the Alexandria database"}, "values": {"plasma_frequency_eV": 5.24, "rms_fermi_velocity_1e5_m_per_s": 6.61, "resistivity_times_mean_free_path_1e-16_ohm_m2": 13.0, "lowest_plasma_frequency_eV": 4.83, "highest_plasma_frequency_eV": 5.44, "resistivity_times_mean_free_path_along_best_axis_1e-16_ohm_m2": 12.9, "resistivity_times_mean_free_path_along_worst_axis_1e-16_ohm_m2": 13.0}, "ground_state": {"method": "r²SCAN", "program": "dft", "energy_above_hull_meV_per_atom": 67, "magnetic_order": "none"}, "notes_on_the_results": {"notes": ["The plasma frequency is 5.44 eV in the ab plane and 4.83 along c, with a root mean square of 5.24. On their own k-mesh, these sums have 0.41 states per eV and atom at the Fermi level.", "The resistivity times λ is 13.0 × 10⁻¹⁶ Ω m² in the ab plane and 12.9 along c, with a harmonic mean of 13.0."]}, "run_times": {"this_property": ["r²SCAN single point with band energies, 5 runs (4 atoms, 588 k-points): from 6 s (bands at 112 k-points) to 12 s (bands at 320 k-points) on 4 vCPUs, summing to 47 s.", "BoltzTraP2, band interpolation and Boltzmann transport, 3 runs (4 atoms): from 8 s (5 bands, 273 irreducible k-points) to 10 s (4 bands, 675 irreducible k-points) on 4 vCPUs (Intel Xeon), summing to 27 s.", "Together these used 4.9 vCPU-minutes."]}}